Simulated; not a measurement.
{"formula": "K2NiF6", "space_group": "Fm-3m", "property": "thermal expansion", "method": {"name": "the quasi-harmonic approximation to first order (Grüneisen's relation), by finite displacements in r²SCAN+U", "program": "The DFT code for the forces and stresses, with our own scripts for the phonons and their sums", "known_error": "In our test of r²SCAN on 31 insulators without moments, mostly simple and all bonded in three dimensions, which left out unsettled results, the mean coefficient near 300 K was typically 9% from the measured one, and nine in ten were within 20%."}, "notes": ["The remaining notes are on the crystal's structure and ground state.", "In a compound of low-spin Fe, Co or Ni without moments, the gap in r²SCAN+U can be too wide as well as too narrow."], "caution": "Some of these results are doubtful; see the notes after them.", "structure": {"cell": {"a": 8.041}, "sites": [["K", "8c", 0.25, 0.25, 0.25], ["Ni", "4a", 0, 0, 0], ["F", "24e", 0.221, 0, 0]], "relaxed_in": "r²SCAN+U (U = 2.4 eV on Ni)", "starting_structure": "a calculated one from the Materials Project"}, "values": {"mean_linear_expansion_at_300_K_1e-6_per_K": null}, "ground_state": {"method": "r²SCAN+U", "program": "dft", "energy_above_hull_meV_per_atom": 0, "magnetic_order": "none"}, "notes_on_the_results": {"notes": ["The expansion isn't settled, since at the wavevectors that were sampled some modes change so steeply with strain that by 300 K the terms which this first-order theory leaves out are large. The mode most at fault lies at 82 cm⁻¹, with 100% of its kinetic energy on F, and has a Grüneisen parameter of 4.6. Taken at face value it gives a mean linear coefficient of 53.6 × 10⁻⁶/K. The numbers that follow may be far off, and aren't counted as results. The phonons are frozen waves at 2 special wavevectors, in supercells of up to 18 atoms, with the crystal pulled and pushed by up to 0.8%. The wavevectors were chosen by the learned potentials PET-OMAD and PET-MAD, which give 54.2 and 49.5 × 10⁻⁶/K for the mean coefficient at 300 K, on structures that the potentials relaxed and DFT didn't.", "At 300 K the mean linear coefficient is 53.6 × 10⁻⁶/K. The mean coefficient is 42.9 at 100 K and 51.3 at 200 K. By 400 K its mean length has changed by over 1.7%, beyond which this first-order theory isn't trusted. At face value, and if the crystal stays solid, it gives 54.6 at 400 K, 55.1 at 500 K, 55.5 at 700 K, 55.8 at 1000 K, 55.9 at 1300 K and an average of 55.3 from 300 to 1000 K, which isn't counted as a result. The modes and the stiffness are kept as at 0 K, so above 300 K a real crystal's coefficient usually rises further than these do.", "At 300 K the coefficient is the mean Grüneisen parameter, 1.61, times the heat capacity, 2.35 J/(K cm³), over three times the bulk modulus, 23.4 GPa by Reuss's bound, all at the volume that zero-point motion gives at 0 K. The first two multiply to the thermal pressure coefficient, by which the pressure rises at fixed volume: 3.77 MPa/K. The full quasi-harmonic approximation, which lets the crystal soften as it swells, gives 116 × 10⁻⁶/K, which differs by over 15%, and so isn't counted as a result. In our test on alkali halides it was 30 to 60% above measurement in PBEsol, and 10 to 25% in r²SCAN, while the first-order value was within 10% in both. Here the full approximation takes each frequency as a straight line in the strain. In our test on seven cubic crystals, a fifth to a third of its rise over the first-order value came from that simplification.", "The lowest third of the modes, at 90 cm⁻¹ on average and with 52% of their kinetic energy on F, have a Grüneisen parameter of 2.93, and add 38.6 × 10⁻⁶/K to the mean coefficient. For the middle third (234 cm⁻¹, 69% on F) those are 1.14 and 13.7, and for the highest (518 cm⁻¹, 79% on F) 0.17 and 1.4. Each parameter may be off by 0.4 or more. No mode at these wavevectors has a negative Grüneisen parameter.", "Zero-point motion changes the static crystal's volume by +1.53%, and warming to 300 K by a further +3.78%, which makes 15.22 Å³ per atom. That takes the bulk modulus from the static crystal's 25.3 GPa to 18.9. The heat capacity at 300 K is 20.7 J/(K·mol of atoms) at constant volume, and 22.3 at constant pressure.", "The calculated modes' frequencies follow, in cm⁻¹ at the volume of 0 K, with each one's Grüneisen parameter under an even pressure in brackets. At L, which stands for 50.0% of the zone: 2 × 49 (1.54), 2 × 84 (3.64), 87 (4.47), 100 (2.40), 2 × 120 (2.91), 121 (2.23), 2 × 127 (2.83), 142 (1.80), 255 (0.50), 2 × 261 (0.58), 2 × 302 (0.39), 313 (0.41), 2 × 350 (0.18), 359 (0.26), 2 × 527 (0.15), 575 (0.13), 2 × 647 (0.12), 684 (0.16). At X, which stands for 50.0% of the zone: 2 × 70 (1.76), 80 (4.70), 2 × 81 (3.14), 98 (3.31), 101 (2.07), 2 × 113 (3.77), 2 × 134 (2.48), 162 (1.53), 2 × 259 (0.56), 260 (0.56), 2 × 298 (0.36), 314 (0.44), 2 × 352 (0.19), 355 (0.21), 524 (0.14), 534 (0.17), 574 (0.12), 2 × 655 (0.13), 664 (0.13).", "In DFT the crystal has no imaginary mode at the wavevectors that were calculated for these numbers, near the volume that zero-point motion gives it. It is stable throughout the zone in the learned potentials PET-OMAD, PET-MAD and PET-OMat, on structures that the potentials relaxed and DFT didn't. Left out are defects, melting and other changes of phase, and any anharmonicity beyond the modes' shift with strain.", "A separate calculation of its harmonic spectrum, by frozen waves, found no imaginary mode at its own wavevectors."]}, "run_times": {"this_property": ["The learned potential PET-OMAD, relaxation, and quasi-harmonic phonons in supercells (9-atom unit cell): 38 s on 4 vCPUs (AMD EPYC).", "The learned potential PET-MAD, relaxation, and quasi-harmonic phonons in supercells (9-atom unit cell): 64 s on 4 vCPUs (AMD EPYC).", "The learned potential PET-OMat, relaxation, and quasi-harmonic phonons in supercells (9-atom unit cell): 40 s on 4 vCPUs (AMD EPYC).", "r²SCAN+U single point, 22 runs: from 5 s (9 atoms, 6×6×6 k-mesh) to 45 s (18 atoms, 60 k-points) on 4 vCPUs (Intel Xeon), summing to 8.8 min.", "Together these used 44 vCPU-minutes."]}}